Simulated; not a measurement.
{"formula": "Na2Al2Si3O10·2H2O", "space_group": "Fdd2", "property": "second-order optical susceptibility", "method": {"name": "r²SCAN perturbation theory to third order, for the electrons at low frequency with the ions held", "program": "The DFT code, with our own scripts for the figures over directions", "known_error": "In our tests on 17 crystals with gaps over 1.5 eV in r²SCAN, a main entry was typically 15% from the one measured with infrared light and at worst 3 times it, in NaNO₂, and small entries were far rougher."}, "notes": ["The response has local fields but no excitons, and keeps r²SCAN's own gap, which is about 5.3 eV on its k-mesh, though a mesh can miss the band edges.", "d is half of χ⁽²⁾, in Voigt's notation with x, y and z along a, b and c. Symmetry, and Kleinman's at low frequency, gives the entries that aren't listed, and all change sign in the inverted crystal.", "A powder's d is Kurtz and Perry's root mean square over orientations, which ignores phase matching. The largest d is a size, without its sign.", "Miller's ratio is the powder's d over the cube of the mean linear susceptibility.", "The groups that contain hydrogen are held in one orientation here. In a real crystal such groups often turn or are disordered, which can average their share of the effect away.", "The remaining notes are on the crystal's structure and ground state.", "The gap in r²SCAN is typically 20 to 30% too narrow, by our tests."], "caution": "The crystal's structure or ground state is in some doubt; see the notes after the results.", "values": {"powder_d_pm_per_V": 0.13, "largest_d_with_pump_and_harmonic_polarised_alike_pm_per_V": 0.18, "light_polarised_for_that_d": "at θ = 57° from z and φ = 0° from x", "d_pm_per_V": {"d31": -0.17, "d32": 0.13, "d33": 0.05}, "refractive_indices_for_light_polarised": {"along a": 1.479, "along b": 1.482, "along c": 1.491}, "miller_ratio_pm_per_V": 0.074}, "measured": ["Measured: refractive index 1.48 (natrolite, at 589 nm).", "Measured: refractive index 1.48 (natrolite, at 589 nm, single value).", "Measured: refractive index 1.48 (natrolite, mean of principal indices).", "Measured: refractive index 1.49 (natrolite, at 589 nm, single value)."], "structure": {"cell": {"a": 18.266, "b": 18.591, "c": 6.585}, "sites": [["Na", "16b", 0.0297, 0.2193, 0], ["Al", "16b", 0.0366, 0.4054, 0.2523], ["H", "16b", 0.051, 0.3562, 0.8309], ["H", "16b", 0.1026, 0.3118, 0.6875], ["Si", "8a", 0, 0, 0.3672], ["Si", "16b", 0.0975, 0.0382, 0.9944], ["O", "16b", 0.0225, 0.4308, 0.0002], ["O", "16b", 0.0449, 0.0978, 0.8914], ["O", "16b", 0.0559, 0.3108, 0.7567], ["O", "16b", 0.0702, 0.0226, 0.2277], ["O", "16b", 0.0687, 0.3167, 0.2577], ["O", "16b", 0.0984, 0.4641, 0.3672]], "relaxed_in": "r²SCAN", "starting_structure": "a measured one from the Crystallography Open Database"}, "ground_state": {"method": "r²SCAN", "program": "dft", "energy_above_hull_meV_per_atom": 0, "magnetic_order": "none"}, "notes_on_the_results": {"notes": ["The remaining notes are on the crystal's structure and ground state.", "Learned potentials relaxed some other structures of this formula and put them higher, and DFT didn't calculate them, so one may still be lower."]}, "run_times": {"this_property": ["r²SCAN DFPT Raman tensors and χ⁽²⁾ with their ground state (46 atoms, 3×3×3 k-mesh, further k-points of its own for the field's response): 55 s on 16 vCPUs (AMD EPYC)."]}}